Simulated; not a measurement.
{"formula": "Mg3Al2Si3O12", "space_group": "Ia-3d", "property": "phonon spectrum", "method": {"name": "harmonic phonons by finite displacements in r²SCAN", "program": "The DFT code for the forces and phonopy 4.13 for the interpolation, with our own scripts for the force constants and sums", "known_error": "In our tests of r²SCAN on insulators without moments, the highest optical frequency at Γ, without any longitudinal shift, was typically 1.3% from the measured one (91 crystals) and the entropy at 298 K 1.2% (62), with nine in ten within about 6 and 4%, but one soft polar mode was 30% too low."}, "notes": ["The force constants are from frozen waves at 2 distinct wavevectors, on a superlattice that is at least 11 Å across.", "The LO–TO splitting is from Born charges and ε∞ found by perturbation theory with r²SCAN.", "The sums over the modes are given whether or not the crystal survives to each temperature, and leave out anharmonicity and thermal expansion.", "An instability between the calculated wavevectors could be missed, as could a weak one to a uniform strain.", "The Debye temperature is that of a Debye spectrum with the same mean frequency, and can lie far from the usual one, which rests on the sound waves.", "The dispersion's lines are in the reciprocal axes of the conventional cell, and run from Γ up to the wave that doubles the primitive cell. A point with * is interpolated, which is least sure for the lowest branches, and can make a real mode imaginary. At ζ = 0 the longitudinal modes have their shift for that direction. Only the lowest and the highest modes are listed, and … stands for the rest.", "The remaining notes are on the crystal's structure and ground state.", "The gap in r²SCAN is typically 20 to 30% too narrow, by our tests."], "values": {"has_imaginary_modes": false, "highest_frequency_cm-1": 1069, "optical_frequencies_at_gamma_cm-1": [120, 120, 120, 128, 128, 128, 131, 131, 131, 140, 140, 140, 140, 162, 162, 162, 171, 171, 171, 179, 179, 179, 191, 191, 191, 202, 202, 202, 210, 210, 210, 210, 210, 210, 210, 210, 210, 210, 218, 218, 218, 224, 224, 224, 237, 260, 260, 260, 267, 267, 267, 268, 268, 268, 280, 280, 280, 290, 290, 290, 290, 290, 290, 299, 299, 311, 311, 311, 311, 313, 322, 322, 322, 326, 326, 326, 336, 336, 336, 337, 337, 337, 341, 341, 345, 345, 345, 345, 345, 345, 347, 347, 347, 349, 349, 353, 353, 353, 364, 375, 375, 376, 378, 378, 382, 382, 382, 382, 382, 382, 385, 385, 385, 394, 404, 404, 404, 422, 422, 422, 431, 431, 445, 453, 453, 453, 455, 455, 455, 466, 476, 476, 476, 476, 476, 476, 491, 491, 491, 503, 503, 503, 504, 504, 504, 505, 505, 512, 512, 512, 517, 522, 522, 533, 533, 533, 539, 539, 539, 554, 554, 561, 576, 576, 576, 582, 582, 582, 583, 598, 598, 598, 629, 629, 635, 635, 635, 646, 646, 646, 647, 647, 647, 659, 659, 669, 669, 669, 712, 859, 859, 859, 868, 868, 875, 875, 875, 877, 877, 877, 878, 878, 878, 888, 888, 888, 907, 907, 907, 908, 908, 908, 911, 912, 912, 917, 917, 917, 927, 943, 943, 946, 946, 958, 958, 958, 977, 977, 977, 977, 977, 977, 1033, 1049, 1068, 1068, 1068], "frequencies_at_zone_boundary_cm-1": {"H": [119, 119, 119, 119, 122, 122, 130, 130, 134, 134, 134, 134, 134, 134, 146, 146, 146, 146, 146, 146, 157, 157, 157, 157, 185, 185, 185, 185, 211, 211, 211, 211, 211, 211, 219, 219, 219, 219, 219, 219, 251, 251, 251, 251, 251, 251, 254, 254, 254, 254, 254, 254, 259, 259, 281, 281, 284, 284, 284, 284, 284, 284, 286, 286, 286, 286, 288, 288, 288, 288, 288, 288, 290, 290, 316, 316, 316, 316, 316, 316, 320, 320, 320, 320, 325, 325, 325, 325, 325, 325, 346, 346, 346, 346, 346, 346, 366, 366, 366, 366, 374, 374, 374, 374, 374, 374, 394, 394, 394, 394, 394, 394, 400, 400, 420, 420, 420, 420, 420, 420, 434, 434, 434, 434, 444, 444, 444, 444, 444, 444, 464, 464, 465, 465, 465, 465, 465, 465, 495, 495, 495, 495, 495, 495, 500, 500, 500, 500, 500, 500, 520, 520, 528, 528, 528, 528, 538, 538, 538, 538, 538, 538, 547, 547, 547, 547, 547, 547, 612, 612, 612, 612, 620, 620, 620, 620, 620, 620, 635, 635, 642, 642, 642, 642, 642, 642, 671, 671, 671, 671, 671, 671, 859, 859, 859, 859, 874, 874, 874, 874, 874, 874, 896, 896, 896, 896, 896, 896, 896, 896, 896, 896, 904, 904, 904, 904, 904, 904, 921, 921, 921, 921, 921, 921, 950, 950, 980, 980, 980, 980, 980, 980, 1016, 1016, 1049, 1049, 1049, 1049, 1049, 1049]}, "dispersion_cm-1": {"(ζ, 0, 0)": {"ζ = 0": [0, 0, 0, 120, 120, 120, 128, 128, 131, 131, 131, 140, 140, 140, 140, 145, 162, 162, 162, 171, 171, 171, 179, 179, 179, 191, 191, 202, 202, 202, 210, 210, 210, 210, 210, 210, 210, 210, 210, 210, 215, "…", 977, 977, 1033, 1049, 1057, 1068, 1068, 1068], "ζ = 1/2*": [72, 72, 118, 119, 119, 121, 122, 126, 126, 131, 131, 136, 137, 143, 143, 147, 147, 157, 157, 158, 164, 168, "…", 1039, 1044, 1055, 1061, 1061, 1063], "ζ = 1": [119, 119, 119, 119, 122, 122, 130, 130, 134, 134, 134, 134, 134, 134, 146, 146, 146, 146, 146, 146, 157, 157, 157, 157, 185, 185, 185, 185, 211, 211, 211, 211, 211, 211, 219, 219, 219, 219, 219, 219, 251, 251, 251, 251, 251, 251, 254, 254, 254, 254, 254, 254, 259, 259, 281, 281, 284, 284, 284, 284, 284, 284, 286, 286, 286, 286, "…", 921, 921, 921, 921, 921, 921, 950, 950, 980, 980, 980, 980, 980, 980, 1016, 1016, 1049, 1049, 1049, 1049, 1049, 1049]}, "(ζ, ζ, 0)": {"ζ = 0": [0, 0, 0, 120, 120, 120, 128, 128, 131, 131, 131, 140, 140, 140, 140, 145, 162, 162, 162, 171, 171, 171, 179, 179, 179, 191, 191, 202, 202, 202, 210, 210, 210, 210, 210, 210, 210, 210, 210, 210, 215, "…", 977, 977, 1033, 1049, 1057, 1068, 1068, 1068], "ζ = 1/4*": [52, 56, 90, 114, 122, 122, 123, 128, 130, 131, 131, 137, 142, 143, 146, "…", 1046, 1052, 1062, 1068, 1069], "ζ = 1/2*": [93, 93, 106, 106, 122, 122, 124, 124, 128, 128, 135, 135, 142, 142, 147, 147, 150, 150, 160, 160, 167, 167, 178, 178, 182, 182, 185, 185, 187, 187, "…", 985, 985, 997, 997, 1045, 1045, 1048, 1048, 1069, 1069]}, "(ζ, ζ, ζ)": {"ζ = 0": [0, 0, 0, 120, 120, 120, 128, 128, 131, 131, 131, 140, 140, 140, 140, 145, 162, 162, 162, 171, 171, 171, 179, 179, 179, 191, 191, 202, 202, 202, 210, 210, 210, 210, 210, 210, 210, 210, 210, 210, 215, "…", 977, 977, 1033, 1049, 1057, 1068, 1068, 1068], "ζ = 1/2*": [111, 111, 111, 111, 122, 122, 122, 122, 129, 129, 129, 129, 139, 139, 139, 139, 153, 153, 153, 153, 176, 176, 176, 176, 183, 183, 183, 183, 192, 192, 192, 192, 210, 210, 210, 210, 227, 227, 227, 227, 235, 235, 235, 235, 243, 243, 243, 243, 261, 261, 261, 261, 270, 270, 270, 270, 273, 273, 273, 273, "…", 944, 944, 944, 944, 948, 948, 948, 948, 972, 972, 972, 972, 1021, 1021, 1021, 1021, 1063, 1063, 1063, 1063], "ζ = 1": [119, 119, 119, 119, 122, 122, 130, 130, 134, 134, 134, 134, 134, 134, 146, 146, 146, 146, 146, 146, 157, 157, 157, 157, 185, 185, 185, 185, 211, 211, 211, 211, 211, 211, 219, 219, 219, 219, 219, 219, 251, 251, 251, 251, 251, 251, 254, 254, 254, 254, 254, 254, 259, 259, 281, 281, 284, 284, 284, 284, 284, 284, 286, 286, 286, 286, "…", 921, 921, 921, 921, 921, 921, 950, 950, 980, 980, 980, 980, 980, 980, 1016, 1016, 1049, 1049, 1049, 1049, 1049, 1049]}}, "density_of_states": {"bin_width_cm-1": 100, "percent_of_modes": [1, 12, 16, 18, 13, 11, 9, 0, 8, 9, 3]}, "mean_frequency_cm-1": 484, "mean_frequency_by_element_cm-1": {"Mg": 239, "Al": 439, "Si": 599, "O": 524}, "debye_temperature_of_the_mean_frequency_K": 928, "widest_gap_cm-1": 147, "branch_groups": [{"branches": 192, "range_cm-1": [0, 712], "kinetic_energy_percent": {"O": 58, "Mg": 19, "Al": 12, "Si": 11}}, {"branches": 48, "range_cm-1": [859, 1069], "kinetic_energy_percent": {"O": 69, "Si": 29}}], "zero_point_energy_meV_per_atom": 90.0, "vibrational_free_energy_meV_per_atom": {"50 K": 90, "100 K": 89, "200 K": 84, "298 K": 73, "600 K": 9, "1000 K": -129}, "vibrational_entropy_J_per_K_mol_atoms": {"50 K": 0.4, "100 K": 2.2, "200 K": 7.8, "298 K": 13.4, "600 K": 27.0, "1000 K": 38.7}, "isochoric_heat_capacity_J_per_K_mol_atoms": {"50 K": 1.1, "100 K": 4.8, "200 K": 11.8, "298 K": 16.3, "600 K": 21.8, "1000 K": 23.7}, "isochoric_specific_heat_at_298_K_J_per_g_K": 0.807, "mean_on_site_force_constant_N_per_m": {"Mg": 101, "Al": 345, "Si": 746, "O": 321}, "rms_displacement_along_one_axis_at_298_K_Å": {"Mg": 0.097, "Al": 0.058, "Si": 0.055, "O": 0.071}, "rms_displacement_along_one_axis_at_0_K_Å": {"Mg": 0.059, "Al": 0.042, "Si": 0.038, "O": 0.052}}, "measured": ["The measured heat capacity is 16.29 J/(K·mol of atoms), at 298 K (assessed by Robie and Hemingway, U.S. Geological Survey Bulletin 2131, 1995).", "The measured standard entropy is 13.31 J/(K·mol of atoms), at 298 K (assessed by Robie and Hemingway, U.S. Geological Survey Bulletin 2131, 1995).", "A measured heat capacity is at constant pressure, and so tends to lie above one at constant volume. It also includes any share of the spins and of the conduction electrons.", "A measured entropy includes any share of the spins and of the conduction electrons, and what expansion adds, which a value at a fixed volume leaves out.", "Measured: Debye temperature 788 K (pyrope, from elastic constants, from room-temperature mean sound velocity).", "Measured: Debye temperature 788 K (pyrope, 298 K, from elastic constants, from room-temperature elastic moduli).", "Measured: heat capacity 325.6 J/(mol K) (pyrope, 298 K).", "Measured: heat capacity 328 J/(mol K), or 16.4 J/(K·mol of atoms) (pyrope (garnet)).", "Measured: heat capacity 325.76 J/(mol K) (pyrope, 298 K).", "Measured: standard entropy 266.4 J/(mol K), or 13.32 J/(K·mol of atoms) (298.15 K, evaluated table of thermochemical data).", "Measured: standard entropy 266 J/(mol K) (pyrope, 298.15 K).", "Measured: standard entropy 254.48 J/(mol K) (pyrope, 298 K)."], "structure": {"cell": {"a": 11.449}, "sites": [["Mg", "24c", 0.125, 0, 0.25], ["Al", "16a", 0, 0, 0], ["Si", "24d", 0.375, 0, 0.25], ["O", "96h", 0.033, 0.5506, 0.3467]], "relaxed_in": "r²SCAN", "starting_structure": "a measured one from the Crystallography Open Database"}, "ground_state": {"method": "r²SCAN", "program": "dft", "energy_above_hull_meV_per_atom": 17, "magnetic_order": "none"}, "notes_on_the_results": {"notes": ["The optical frequencies at Γ are without the shift of the longitudinal modes, which takes none above the highest.", "The zone's boundary is listed only where a wave doubles the cell. The softest mode there has 85% of its kinetic energy on Mg and 10% on O. Mg moves furthest."]}, "run_times": {"this_property": ["r²SCAN single point (80 atoms, 16 k-points): 40 s on 4 vCPUs (AMD EPYC).", "r²SCAN single point, 18 runs: from 21 s (80 atoms, 16 k-points) to 59 s (160 atoms, 2×2×2 k-mesh) on 16 vCPUs, summing to 10 min.", "r²SCAN DFPT permittivity and Born charges with their ground state (80 atoms, 3×3×3 k-mesh, further k-points of its own for the field's response): 39 s on 16 vCPUs (AMD EPYC).", "phonopy, phonon spectrum and thermal properties from given force constants (80 atoms): 15 s on 4 vCPUs (AMD EPYC).", "phonopy, phonon density of states from given force constants (80 atoms): 5 s on 4 vCPUs (AMD EPYC).", "phonopy, phonon dispersion from given force constants (80 atoms): 3 s on 4 vCPUs (AMD EPYC).", "Together these used 3.0 vCPU-hours."]}}